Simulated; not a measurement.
{"formula": "CaCo", "space_group": "R-3m", "property": "optical response and colour of a metal", "method": {"name": "r²SCAN+rVV10", "program": "dft", "known_error": "In our tests on 21 metals, its reflectance near 633 nm missed the measured one by 4 percentage points in the median, but by 19 to 28 in copper, TiN and AuAl₂, and in an earlier test by 38 in VN."}, "notes": ["The spectrum is that of independent particles, without local fields or spin–orbit coupling. The free electrons' damping isn't calculated, but taken as 0.1 eV. The transitions between bands are smeared by 0.1 eV, and their lifetimes, which would smooth peaks and dips, are left out.", "A reflectance is a flat surface's at normal incidence, and the colour is that of its mirror reflection in daylight. They and ε are means over polarisations. The film is free-standing and has that mean ε, and the sunlight is AM1.5G. The sphere is far smaller than the wavelength, and a value for a range is a mean over photon energy. The dip is the lowest clear local minimum from 390 to 750 nm, and its place is only rough.", "These are the figures of the magnetic order that is given, and can change much with that order. The plasma energy and colour can be far off if the moments are false. Local fields would change ε most for light polarised perpendicular to its layers.", "The lowest plasmon is taken as the first energy at which ε₁ rises through zero with an ε₂ under 2, or under 5 if that zero is sharp. The strongest peak of energy loss can lie far higher. Over 8 eV ε₁ often grazes zero, so the plasmon can be many eV wide, and another zero could have counted. Its energy hasn't been tested against measurement.", "The remaining notes are on the crystal's structure and ground state.", "r²SCAN puts the magnetic metals Cr, Fe and Co too low in energy beside many of their compounds, so one that has been made can seem unstable, most of all where that element is among its competing phases.", "r²SCAN+rVV10 can give a metal moments that are too large, or that the real one lacks, and can choose the wrong order."], "caution": "The crystal's structure or ground state is in some doubt; see the notes after the results.", "structure": {"cell": {"a": 3.866, "c": 22.974}, "sites": [["Ca", "6c", 0, 0, 0.0879], ["Co", "6c", 0, 0, 0.333]], "relaxed_in": "r²SCAN+rVV10", "starting_structure": "a calculated one from the Alexandria database"}, "values": {"unscreened_plasma_energy_of_free_electrons_eV": 2.85, "least_unscreened_plasma_energy_over_polarisations_eV": 0.48, "polarisation_of_plasmon_and_onset": "across c", "lowest_plasmon_eV": 10.31, "interband_onset_eV": null, "reflectance_percent": {"450 nm": 46, "550 nm": 46, "633 nm": 45, "650 nm": 45}, "permittivity_at_633_nm": {"ε1": 0.89, "ε2": 10}, "dip_in_reflectance": {"wavelength_nm": 390, "reflectance_percent": 40}, "interband_ε2": {"0.5 eV": 30, "0.75 eV": 17, "1 eV": 31, "1.25 eV": 27, "1.5 eV": 13, "2 eV": 11, "3 eV": 7.6, "5 eV": 2.4}, "colour_CIELAB": {"L*": 74, "a*": -1, "b*": 1, "C*": 2}, "sunlight_absorbed_by_an_opaque_piece_percent": 45, "daylight_through_a_10_nm_film_percent": 35, "width_of_hyperbolic_range_eV": 0.23, "absorption_of_a_small_sphere_in_water_um2_per_um3": {"400 to 700 nm": 25, "700 to 1350 nm": 8.1}, "mean_interband_ε2_from_800_to_2500_nm": 23}, "ground_state": {"method": "r²SCAN+rVV10", "program": "dft", "energy_above_hull_meV_per_atom": 114, "magnetic_order": "antiferromagnetic"}, "notes_on_the_results": {"notes": ["The free electrons' plasma energy is 2.85 eV (3.5 across c and 0.5 along c). The plasmon is given for light polarised across c, where the crystal conducts best. That polarisation's ε₁ first rises through zero at 1.82 eV, but with an ε₂ of 11 that is too damped to count as a plasmon. The lowest zero that is sharp, or has little loss, is the plasmon at 10.31 eV.", "Up to 8 eV, the mean ε₂ of the transitions between bands has local peaks of 33 at 1.0 eV, 13 at 2.2 eV and 3.0 at 5.8 eV. For light polarised across c, the ε₂ of the transitions between bands is already over 1 at 0.3 eV, the lowest energy that is looked at, so no onset is given. A clear window, in which it stays under 1 just above the plasmon, is looked for only where the plasmon lies under 5 eV.", "At 633 nm, by axis, ε is 3.2 + 12i across c and −3.8 + 6.9i along c. Depending on the polarisation, it reflects 42% across c and 51% along c, a contrast of 10 points by the unrounded values.", "The absorption of a small sphere of it in water has no strong, clear peak between 0.5 and 5 eV, but rises to 185 μm² per μm³ by 5 eV. The sphere's plasmon needs ε₁ near −3.5 and a small ε₂.", "From 0.43 eV to 0.66 eV the crystal is hyperbolic: ε₁ is negative for one polarisation and positive for another, and in both larger in size than ε₂. The loss matters least at 0.52 eV, where ε is −62 + 44i across c and 19 + 8.0i along c. Its lower end is set by the negative ε₁, and just beyond it ε is −95 + 95i across c. Its upper end is set by the negative ε₁, and just beyond it ε is −24 + 25i across c.", "The remaining notes are on the crystal's structure and ground state.", "Against the structure on which the magnetic orders were first compared, the lowest one's relaxation strains the crystal by up to 2.9%."]}, "run_times": {"this_property": ["r²SCAN+rVV10 single point with independent-particle optics (8 atoms, 1,323 k-points, 151 bands, k·p interpolation between the k-points, spin-polarised): 2.1 min on 16 vCPUs (AMD EPYC)."]}}